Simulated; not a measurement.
{"formula": "SrPd4As2", "space_group": "Cmmm", "property": "Bader charges", "method": {"name": "r²SCAN, with Bader's analysis of the density", "program": "our DFT code", "known_error": "In our tests on over 100 crystals, our DFT code's and VASP's mean charges of an element differed by 0.01 e in the median, and by about 0.3 e at most, in perchlorates, where our DFT code's match a calculation with all the electrons."}, "notes": ["A Bader charge is not an oxidation state: in a salt it's usually smaller, and in an alloy it also counts how the atoms share the space.", "Our own script averages the atoms' charges, and gives any maximum of the density on a bond between two like atoms of a non-metal or metalloid to those atoms.", "Electrons between the atoms, as in an electride, count as an atom's unless the density has a maximum there."], "caution": "The crystal's structure or ground state is in some doubt; see the notes after the results.", "structure": {"cell": {"a": 4.409, "b": 13.342, "c": 4.432}, "sites": [["Sr", "2a", 0, 0, 0], ["Pd", "4i", 0, 0.3177, 0], ["Pd", "4j", 0, 0.1839, 0.5], ["As", "4j", 0, 0.3977, 0.5]], "relaxed_in": "r²SCAN", "starting_structure": "a calculated one from the Alexandria database"}, "values": {"mean_charges_e": {"Sr": 1.45, "Pd": -0.24, "As": -0.24}, "mean_basin_volumes_Å3": {"Sr": 18.1, "Pd": 18.4, "As": 19.4}}, "ground_state": {"method": "r²SCAN", "program": "our DFT code", "energy_above_hull_meV_per_atom": 32, "magnetic_order": "none"}, "notes_on_the_results": {"notes": ["The remaining notes are on the crystal's structure and ground state.", "The crystal lies 32 meV per atom above another structure of this formula, one from Alexandria in space group P4_2/mnm."]}, "run_times": {"this_property": ["Our DFT code, r²SCAN single point with Bader charges (7 atoms, 672 k-points): 48 s on 4 vCPUs (Intel Xeon)."]}}